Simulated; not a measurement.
{"step": "TiCl4* → TiCl3* + Cl*", "covered_by": "C2H5*, 8 in the cell, or 5.7 a nm²", "face": "Al₃Ti(110)", "about": "Part of a network of reactions for the thermal atomic layer deposition of Al3Ti on itself. The slab was cut from the crystal at rev-vdW-DF2's lattice (a = 3.833, c = 8.610 Å), and is 8.1 Å thick, with its lowest 57% of atoms held and Al outermost. In rev-vdW-DF2 it had the lowest surface energy of 23 endings of 9 low-index faces that aren't polar, each in its smallest cell, at chemical potentials midway between those of the film's equilibria with its two neighbouring solids. In rev-vdW-DF2's tests of this slab with Cl, CO and an adatom, a finer k-mesh than the energies' moved an energy of adsorption by up to 0.03 eV (1.9%), a wider cell (where the site was the same) by 0.007 eV (0.5%), and more held layers by 0.07 eV (4.5%), where the percentages are of those energies' mean size.", "method": "Plane-wave PAW DFT in our DFT code. rev-vdW-DF2 made the structures and vibrations, from starts that learned potentials proposed, and r²SCAN+rVV10, optB88-vdW and RPBE are single points on those structures. optB88-vdW is close kin to rev-vdW-DF2, so their agreement shows little. RPBE has no dispersion, so it binds large fragments too weakly, to the slab and to each other. A star marks what is adsorbed. Energies are electronic, with no zero-point energy unless they say so. PET-MAD ran with D3 dispersion. The slab is Al66Ti18, with its lowest 48 atoms held, in a cell of 1.40 nm² by 27.5 Å, with a dipole correction. Its k-mesh is 2×2 shifted for structures and 3×3 shifted for energies, which are extrapolated from a Gaussian smearing of 0.2 eV. Each energy had a search for lower electronic states. rev-vdW-DF2's also tested for a magnet, and the other methods have spin only where it found one. In a bond or a structure the slab's atoms are marked (s) and the layer's (l), and z is from the slab's highest atom under the layer alone. Atoms count as bonded within 1.22 times the sum of their covalent radii plus 0.1 Å, and hollows of different stacking aren't told apart. Wavenumbers are with the slab held still, so by the reduced mass the stretch of a bond to one of its atoms is too low, by up to about half where that atom is much the lighter. The layer is held still too, so the stretch of a heavy atom's bond to one of its light atoms can be several times too low. The layer's copies are spectators, and whatever the equation names is added to them. Every structure has that same count, which stay whole on the slab but are arranged anew, and its energy is taken against the layer alone, as its own search arranged it, which needn't be the lowest way. What is added can squeeze the spectators into the rest of a small cell, which can cost more than on a wide face at this coverage. Only a metal atom that is added, bare or in a complex, may bond to spectators, and not if one of its ligands is their like. Any other bond to one counts as another species, and so as another step. Whether such a layer would form, or last at a process's temperature, isn't tested here. Each reactant and product is at its lowest found, in a cell of its own with the whole layer. But TiCl4* was sought by landing the free molecule, so a lower form may lie behind a barrier. A path may pass through such a form, and the values still count from the given one.", "the_layer_alone_in_rev-vdW-DF2": {"copies_by_their_bonds": {"C to 1 Al": 8}}, "search": "The learned potential PET-MAD began 18 scans and 40 guesses with the bonds half made, tried tops in 80 further arrangements of the spectators, and refined the lowest. DFT tried 4 of its lowest paths, and a lower one may exist. Moves between sites, of the spectators too, are taken to be faster than the step.", "known_errors": ["Against 15 barriers of small molecules on Ru, Rh, Ir and NiAl, derived from measurements (three are those of functionals that match molecular beams, one of them RPBE), the mean absolute error was 0.41 eV (46% of the mean size) in rev-vdW-DF2, 0.50 (55%) in r²SCAN+rVV10, 0.35 (39%) in optB88-vdW and 0.16 (18%) in RPBE. On average rev-vdW-DF2 put the 7 from the gas 0.56 eV (77%) too low, the 5 splittings on the surface 0.29 eV (31%) too low and the 3 recombinations 0.28 eV (22%) too high. In rev-vdW-DF2, 29 differences between them of over 0.2 eV (0.87 on average) were 58% off, and 86% had the right sign. So rev-vdW-DF2 missed our pass mark (0.2 eV and 25%, with differences under 50% off and 85% right in sign). RPBE met it. Trends between faces are barely tested. No measured case had a halogen, a precursor or a large ligand, or was on Mo or a silicide.", "In all 26 whole reactions that were checked against tabulated enthalpies (of metal halides, carbonyls and RuO₄), all four methods put the way from the gaseous precursor to the film too far uphill, by a mean 1.6 to 1.9 eV a molecule (47% to 57% of the mean size). Their spread doesn't show this error, and how it's shared among the steps is unknown.", "That check is of clean faces. Among spectators only two values were checked, water's binding among O on Ru and CO's barrier to burning among O on Rh (with 0.44 of a layer, against the measured 0.5), and the mean absolute error was 0.18 eV (20% of the mean size) in rev-vdW-DF2, 0.33 (37%) in r²SCAN+rVV10, 0.18 (21%) in optB88-vdW and 0.27 (30%) in RPBE. These are too few for a pass.", "A lower arrangement may exist. A fragment that is no step's reactant has seldom had such a start.", "Of 161 random states and tops on covered faces, a search twice as long from another seed found one lower by over 0.1 eV for 29 (18%), by 1.12 eV at most, and only a higher one for 25. It found one for 1 of the 2 that had none.", "In 14 random cases with no spin in the narrower cells, VASP's r²SCAN+rVV10 gave the saddles' heights over their two ends within 0.008 eV of this program's on average (1.0% of their mean size), and 0.04 eV at worst."], "outcome": "On the lowest proposed path DFT couldn't converge this step's saddle, so the barrier is only an estimate, which may be too high or too low. The top is no stationary point: DFT relaxed it with its reacting coordinates held where PET-MAD's path was highest, and with springs on any other bond within the adsorbate that was about to part. Its distances from the slab were held too, as a first relaxation slid away from that point or was otherwise unsound. ", "top_above_the_reactants_eV": {"clean": {"rev-vdW-DF2": 0.56, "r²SCAN+rVV10": 0.51, "optB88-vdW": 0.54, "RPBE": 0.4}}, "top_above_the_free_molecule_eV": {"clean": {"rev-vdW-DF2": -1.78, "r²SCAN+rVV10": -1.96, "optB88-vdW": -1.83, "RPBE": -0.67}}, "in_rev-vdW-DF2": {"apart": {"TiCl4*": "it lies clear of the slab"}, "at_the_top": {"bonds_to_the_slab_Å": {"Cl4–Al(s)": [2.37, 2.37]}, "own_bonds_Å": {"Ti1–Cl2": 2.2, "Ti1–Cl3": 2.2, "Ti1–Cl5": 2.21}, "bader_charge_e": "not given, as its basins were doubtful", "work_function_eV": {"the_layer_alone": 4.45, "with_it": 4.54}, "moment_of_the_cell_μB": 1.09, "wavenumbers_cm-1": "13 30 35 39 46 50 55 74 97 98 146 222 332 470 475", "to_the_nearest_spectators_Å": ["Cl4–H(l) 2.68", "Cl4–H(l) 2.85", "Cl4–H(l) 2.92"], "structure_Å": "Ti1 0.00 0.00 4.99; Cl2 1.64 1.43 4.63; Cl3 -2.03 0.68 5.50; Cl4 0.65 -0.85 1.20; Cl5 0.45 -2.16 4.87; Al(s) 2.08 0.17 -0.39; Al(s) -0.79 0.14 -0.40; H(l) 2.86 -1.28 2.66; H(l) -1.87 0.10 2.11; H(l) 0.55 -3.60 2.17"}}, "notes": ["TiCl4* is bound differently on the clean face (Ti to 4 Al and 1 Ti; Cl to 1 Al (×4)), so the two faces' values are of unlike states.", "The two faces' tops are bound in unlike ways, so their difference includes a change of path.", "In RPBE the reactant lies above the free molecule at this structure, so barriers and rates from that state mean little there."], "doubts": ["Some of these results are doubtful; see the notes after them."], "notes_on_the_results": {"doubts": ["The top had the program's warning on its electronic state: unconfirmed state.", "The clean face's top has a moment in r²SCAN+rVV10 that differs from rev-vdW-DF2's by over 2 μB, so that energy may include the slab's own magnetism."]}, "run_times": ["a search for a fragment's layers with the learned potential PET-MAD (182 atoms): 11,547 s on 16 vCPUs (AMD EPYC).", "anneals by molecular dynamics, and relaxations with a learned potential, and not DFT (140 atoms): 46 s on one shared H100.", "relaxations with a learned potential, and not DFT (140 atoms): 2 s on one shared H100.", "rev-vdW-DF2 relaxation of a slab in our DFT code, 5 runs (140 atoms): 235 to 307 s each on 16 vCPUs (AMD EPYC, Intel Xeon).", "rev-vdW-DF2 single point on a slab in our DFT code, with a search for lower electronic states, 2 runs (140 atoms): 67 to 373 s each on 16 vCPUs (AMD EPYC, Intel Xeon).", "a search for a fragment's poses with the learned potential PET-MAD (89 atoms): 658 s on 16 vCPUs (AMD EPYC).", "a search for a step's saddles with the learned potential PET-MAD, 2 runs (89 to 145 atoms): 764 to 5,705 s each on 16 vCPUs (AMD EPYC, Intel Xeon).", "a search for a fragment's poses among spectators with the learned potential PET-MAD (145 atoms): 1,390 s on 16 vCPUs (AMD EPYC).", "rev-vdW-DF2 search for a saddle and its ends in our DFT code, with the learned potential PET-MAD choosing the steps, 2 runs (145 atoms): 3,369 to 5,878 s each on 16 vCPUs (Intel Xeon).", "r²SCAN+rVV10 single point on a slab in our DFT code, with a search for lower electronic states (140 atoms): 200 s on 16 vCPUs (Intel Xeon).", "optB88-vdW single point on a slab in our DFT code, with a search for lower electronic states (140 atoms): 72 s on 16 vCPUs (AMD EPYC).", "RPBE single point on a slab in our DFT code, with a search for lower electronic states (140 atoms): 52 s on 16 vCPUs (AMD EPYC).", "rev-vdW-DF2 relaxation of a held top in our DFT code, with the learned potential PET-MAD choosing the steps (145 atoms): 300 s on 16 vCPUs (Intel Xeon).", "rev-vdW-DF2 single point on a slab in our DFT code, with a search for lower electronic states (145 atoms): 293 s on 32 vCPUs (Intel Xeon).", "r²SCAN+rVV10 single point on a slab in our DFT code, with a search for lower electronic states (145 atoms): 1,129 s on 32 vCPUs (AMD EPYC).", "optB88-vdW single point on a slab in our DFT code, with a search for lower electronic states (145 atoms): 179 s on 32 vCPUs (AMD EPYC).", "RPBE single point on a slab in our DFT code, with a search for lower electronic states (145 atoms): 215 s on 32 vCPUs (Intel Xeon).", "rev-vdW-DF2 force constants of an adsorbate by finite differences in our DFT code (145 atoms): 1,009 s on 16 vCPUs (Intel Xeon)."]}